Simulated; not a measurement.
{"material": "amorphous Si₀.₉Be₀.₁O₁.₉ on 4H-SiC", "family": "amorphous insulators on GaN and silicon carbide", "design": {"channel": "4H-SiC", "host": "Si", "guest": "Be", "share": 0.1, "nitrogen": 0}, "what": "one periodic stack of amorphous Si₀.₉Be₀.₁O₁.₉ and 4H-SiC(0001), with two interfaces", "formula": "Be4C120H24O84Si154", "method": "Quenched from the melt with the learned potential PET-MAD, and partly relaxed in r²SCAN with the channel's inner planes held. The barriers use this stack's line-up, HSE06 edges for the channel, and dielectric-dependent PBE0 edges for the vibrating glass. The channel is two mirrored halves, whose backs are capped with hydrogen and face each other across a gap.", "check_against_measurements": {"summary": "Barriers for holes were compared with 18 photoemission values from three groups, mostly of simple oxides on GaN. A change of insulator within one group's values was 0.63 eV off, against 1.03 eV for predicting no change, but among the metal oxides alone it was hardly better than predicting no change. Barriers for electrons failed the same check (1.6 eV off, no better than no change), and oxynitrides, the interface's own dipole and the other properties are unchecked.", "properties": {"barrier for holes": {"bar": "missed, with an error in a change of 0.63 eV, where 0.5 was allowed and predicting no change gives 1.03", "least_change_taken_as_resolved": "0.65 eV"}}, "failed": {"barrier for electrons": "an error in a change of 1.63 eV, against a bar of 0.50 and 1.60 for predicting no change"}}, "known_limit": "Against 12 measured cases on GaN and SiC, ten of this method's conduction edges were within about 0.8 eV, as often high as low. MgO's was about 3 eV too low, and that of an oxide of Al and Ti 1.5 eV too high. So a change in the barrier for electrons between insulators was no better than predicting none.", "caveats": ["By our own rule, a cell is partly crystallised if its cations' strongest Bragg peak is over half a perfect crystal's. Glassy ones have 0.15 to 0.4 of it, and some lie between.", "The hybrid's gaps of these glasses can miss those of real films by about 2 eV either way. Silica's is 9.9 eV against a measured 8.9 (Afanas'ev and Stesmans, 2000), and MgO's barriers on GaN are 2.3 eV for holes and 0.1 for electrons, against a measured 1.2 and 2.8 (Supardan and colleagues, 2019)."], "against_photoemission": "This very pair wasn't compared. In the check's SiO₂ on 4H-SiC, the insulator's conduction edge over the channel's valence edge is 0.13 eV above one group's measured value, and the barrier for holes is 0.88 eV above one group's measured value. This design may miss by another amount.", "quench_ps": 13.8, "partly_crystallised": false, "strongest_bragg_peak_of_the_cations": 0.249, "barriers_ev": {"electrons": 2.289, "holes": 4.088}, "r2scan_gap_at_one_k_point_ev": 2.99, "largest_force_left_ev_angstrom": 0.086, "structure_from_learned_potential": {"lattice_angstrom": [[9.228, 5.328, 0.0], [-9.228, 5.328, 0.0], [0.0, 0.0, 47.478]], "sites_fractional": [["Si", 0.0047, 0.5164, 0.5751], ["Si", 0.1702, 0.8464, 0.5779], ["Si", 0.0043, 0.0094, 0.5772], ["Si", 0.1659, 0.3558, 0.581], ["Si", 0.3388, 0.6801, 0.5763], ["Si", 0.3362, 0.1786, 0.577], ["Si", 0.5095, 0.5177, 0.5786], ["Si", 0.6652, 0.8433, 0.5769], ["Si", 0.5007, 0.0066, 0.5761], ["Si", 0.6764, 0.3377, 0.579], ["Si", 0.8335, 0.6722, 0.5759], ["Si", 0.8347, 0.1729, 0.5763], ["C", 0.1732, 0.6807, 0.5634], ["C", 0.3355, 0.0103, 0.5636], ["C", 0.1686, 0.1823, 0.5653], ["C", 0.3372, 0.5095, 0.5657], ["C", 0.5024, 0.8422, 0.5622], ["C", 0.5082, 0.3449, 0.5668], ["C", 0.6702, 0.6785, 0.5633], ["C", 0.8361, 0.0061, 0.5646], ["C", 0.6678, 0.1716, 0.5635], ["C", 0.834, 0.5057, 0.5633], ["C", 0.002, 0.8401, 0.564], ["C", 0.0008, 0.3438, 0.5642], ["Si", 0.1682, 0.6698, 0.5239], ["Si", 0.3334, 0.0012, 0.5241], ["Si", 0.1668, 0.1704, 0.5249], ["Si", 0.3336, 0.5007, 0.525], ["Si", 0.5002, 0.8344, 0.5234], ["Si", 0.5019, 0.3355, 0.5252], ["Si", 0.6669, 0.6688, 0.524], ["Si", 0.8337, 0.0005, 0.5243], ["Si", 0.6666, 0.1675, 0.524], ["Si", 0.8328, 0.5001, 0.5239], ["Si", 0.0005, 0.8344, 0.5242], ["Si", 0.0006, 0.3348, 0.5243], ["C", 0.1667, 0.5, 0.511], ["C", 0.3333, 0.8333, 0.511], ["C", 0.1667, 1.0, 0.511], ["C", 0.3333, 0.3333, 0.511], ["C", 0.5, 0.6667, 0.511], ["C", 0.5, 0.1667, 0.511], ["C", 0.6667, 0.5, 0.511], ["C", 0.8333, 0.8333, 0.511], ["C", 0.6667, 1.0, 0.511], ["C", 0.8333, 0.3333, 0.511], ["C", 0.0, 0.6667, 0.511], ["C", 0.0, 0.1667, 0.511], ["Si", 0.1667, 0.5, 0.4711], ["Si", 0.3333, 0.8333, 0.4711], ["Si", 0.1667, 1.0, 0.4711], ["Si", 0.3333, 0.3333, 0.4711], ["Si", 0.5, 0.6667, 0.4711], ["Si", 0.5, 0.1667, 0.4711], ["Si", 0.6667, 0.5, 0.4711], ["Si", 0.8333, 0.8333, 0.4711], ["Si", 0.6667, 1.0, 0.4711], ["Si", 0.8333, 0.3333, 0.4711], ["Si", 0.0, 0.6667, 0.4711], ["Si", 0.0, 0.1667, 0.4711], ["C", 0.1667, 0.6667, 0.4578], ["C", 0.3333, 0.0, 0.4578], ["C", 0.1667, 0.1667, 0.4578], ["C", 0.3333, 0.5, 0.4578], ["C", 0.5, 0.8333, 0.4578], ["C", 0.5, 0.3333, 0.4578], ["C", 0.6667, 0.6667, 0.4578], ["C", 0.8333, 0.0, 0.4578], ["C", 0.6667, 0.1667, 0.4578], ["C", 0.8333, 0.5, 0.4578], ["C", 0.0, 0.8333, 0.4578], ["C", 0.0, 0.3333, 0.4578], ["Si", 0.1667, 0.6667, 0.4181], ["Si", 0.3333, 0.0, 0.4181], ["Si", 0.1667, 0.1667, 0.4181], ["Si", 0.3333, 0.5, 0.4181], ["Si", 0.5, 0.8333, 0.4181], ["Si", 0.5, 0.3333, 0.4181], ["Si", 0.6667, 0.6667, 0.4181], ["Si", 0.8333, 0.0, 0.4181], ["Si", 0.6667, 0.1667, 0.4181], ["Si", 0.8333, 0.5, 0.4181], ["Si", 0.0, 0.8333, 0.4181], ["Si", 0.0, 0.3333, 0.4181], ["C", 1.0, 0.5, 0.405], ["C", 0.1667, 0.8333, 0.405], ["C", 0.0, 0.0, 0.405], ["C", 0.1667, 0.3333, 0.405], ["C", 0.3333, 0.6667, 0.405], ["C", 0.3333, 0.1667, 0.405], ["C", 0.5, 0.5, 0.405], ["C", 0.6667, 0.8333, 0.405], ["C", 0.5, 1.0, 0.405], ["C", 0.6667, 0.3333, 0.405], ["C", 0.8333, 0.6667, 0.405], ["C", 0.8333, 0.1667, 0.405], ["Si", 1.0, 0.5, 0.3651], ["Si", 0.1667, 0.8333, 0.3651], ["Si", 0.0, 0.0, 0.3651], ["Si", 0.1667, 0.3333, 0.3651], ["Si", 0.3333, 0.6667, 0.3651], ["Si", 0.3333, 0.1667, 0.3651], ["Si", 0.5, 0.5, 0.3651], ["Si", 0.6667, 0.8333, 0.3651], ["Si", 0.5, 1.0, 0.3651], ["Si", 0.6667, 0.3333, 0.3651], ["Si", 0.8333, 0.6667, 0.3651], ["Si", 0.8333, 0.1667, 0.3651], ["C", 0.1667, 0.6667, 0.3518], ["C", 0.3333, 0.0, 0.3518], ["C", 0.1667, 0.1667, 0.3518], ["C", 0.3333, 0.5, 0.3518], ["C", 0.5, 0.8333, 0.3518], ["C", 0.5, 0.3333, 0.3518], ["C", 0.6667, 0.6667, 0.3518], ["C", 0.8333, 0.0, 0.3518], ["C", 0.6667, 0.1667, 0.3518], ["C", 0.8333, 0.5, 0.3518], ["C", 0.0, 0.8333, 0.3518], ["C", 0.0, 0.3333, 0.3518], ["H", 0.1667, 0.6667, 0.3292], ["H", 0.3333, 0.0, 0.3292], ["H", 0.1667, 0.1667, 0.3292], ["H", 0.3333, 0.5, 0.3292], ["H", 0.5, 0.8333, 0.3292], ["H", 0.5, 0.3333, 0.3292], ["H", 0.6667, 0.6667, 0.3292], ["H", 0.8333, 0.0, 0.3292], ["H", 0.6667, 0.1667, 0.3292], ["H", 0.8333, 0.5, 0.3292], ["H", 0.0, 0.8333, 0.3292], ["H", 0.0, 0.3333, 0.3292], ["Si", 0.9981, 0.5006, 0.0019], ["Si", 0.1657, 0.8306, 0.0006], ["Si", 0.9996, 0.9963, 0.9987], ["Si", 0.1645, 0.3288, 0.0009], ["Si", 0.3288, 0.6638, 0.0008], ["Si", 0.3305, 0.1633, 0.0012], ["Si", 0.4905, 0.4905, 0.0006], ["Si", 0.6569, 0.818, 0.9987], ["Si", 0.4957, 0.9946, 0.9992], ["Si", 0.6619, 0.3355, 0.9997], ["Si", 0.8309, 0.6656, 0.0013], ["Si", 0.8322, 0.1725, 0.9974], ["C", 0.1644, 0.6652, 0.0144], ["C", 0.332, 0.9977, 0.0134], ["C", 0.1624, 0.1617, 0.0139], ["C", 0.329, 0.498, 0.0136], ["C", 0.4984, 0.8301, 0.0131], ["C", 0.4955, 0.3295, 0.0144], ["C", 0.6607, 0.6582, 0.0139], ["C", 0.8284, 0.9971, 0.0093], ["C", 0.6634, 0.1653, 0.0112], ["C", 0.8308, 0.499, 0.0139], ["C", 0.9995, 0.8321, 0.0132], ["C", 0.9982, 0.3312, 0.013], ["Si", 0.1664, 0.6666, 0.0536], ["Si", 0.3334, 0.9998, 0.0531], ["Si", 0.1656, 0.1654, 0.0533], ["Si", 0.3328, 0.5, 0.0533], ["Si", 0.5002, 0.8329, 0.0528], ["Si", 0.4996, 0.3329, 0.0535], ["Si", 0.6652, 0.6648, 0.0533], ["Si", 0.8323, 0.9998, 0.0516], ["Si", 0.6661, 0.1661, 0.0522], ["Si", 0.8326, 0.5, 0.0533], ["Si", 0.0004, 0.8336, 0.053], ["Si", 0.9996, 0.3325, 0.053], ["C", 0.1667, 0.5, 0.0662], ["C", 0.3333, 0.8333, 0.0662], ["C", 0.1667, 1.0, 0.0662], ["C", 0.3333, 0.3333, 0.0662], ["C", 0.5, 0.6667, 0.0662], ["C", 0.5, 0.1667, 0.0662], ["C", 0.6667, 0.5, 0.0662], ["C", 0.8333, 0.8333, 0.0662], ["C", 0.6667, 1.0, 0.0662], ["C", 0.8333, 0.3333, 0.0662], ["C", 0.0, 0.6667, 0.0662], ["C", 0.0, 0.1667, 0.0662], ["Si", 0.1667, 0.5, 0.1061], ["Si", 0.3333, 0.8333, 0.1061], ["Si", 0.1667, 1.0, 0.1061], ["Si", 0.3333, 0.3333, 0.1061], ["Si", 0.5, 0.6667, 0.1061], ["Si", 0.5, 0.1667, 0.1061], ["Si", 0.6667, 0.5, 0.1061], ["Si", 0.8333, 0.8333, 0.1061], ["Si", 0.6667, 1.0, 0.1061], ["Si", 0.8333, 0.3333, 0.1061], ["Si", 0.0, 0.6667, 0.1061], ["Si", 0.0, 0.1667, 0.1061], ["C", 0.1667, 0.6667, 0.1193], ["C", 0.3333, 0.0, 0.1193], ["C", 0.1667, 0.1667, 0.1193], ["C", 0.3333, 0.5, 0.1193], ["C", 0.5, 0.8333, 0.1193], ["C", 0.5, 0.3333, 0.1193], ["C", 0.6667, 0.6667, 0.1193], ["C", 0.8333, 0.0, 0.1193], ["C", 0.6667, 0.1667, 0.1193], ["C", 0.8333, 0.5, 0.1193], ["C", 0.0, 0.8333, 0.1193], ["C", 0.0, 0.3333, 0.1193], ["Si", 0.1667, 0.6667, 0.1591], ["Si", 0.3333, 0.0, 0.1591], ["Si", 0.1667, 0.1667, 0.1591], ["Si", 0.3333, 0.5, 0.1591], ["Si", 0.5, 0.8333, 0.1591], ["Si", 0.5, 0.3333, 0.1591], ["Si", 0.6667, 0.6667, 0.1591], ["Si", 0.8333, 0.0, 0.1591], ["Si", 0.6667, 0.1667, 0.1591], ["Si", 0.8333, 0.5, 0.1591], ["Si", 0.0, 0.8333, 0.1591], ["Si", 0.0, 0.3333, 0.1591], ["C", 1.0, 0.5, 0.1722], ["C", 0.1667, 0.8333, 0.1722], ["C", 0.0, 0.0, 0.1722], ["C", 0.1667, 0.3333, 0.1722], ["C", 0.3333, 0.6667, 0.1722], ["C", 0.3333, 0.1667, 0.1722], ["C", 0.5, 0.5, 0.1722], ["C", 0.6667, 0.8333, 0.1722], ["C", 0.5, 1.0, 0.1722], ["C", 0.6667, 0.3333, 0.1722], ["C", 0.8333, 0.6667, 0.1722], ["C", 0.8333, 0.1667, 0.1722], ["Si", 1.0, 0.5, 0.2121], ["Si", 0.1667, 0.8333, 0.2121], ["Si", 0.0, 0.0, 0.2121], ["Si", 0.1667, 0.3333, 0.2121], ["Si", 0.3333, 0.6667, 0.2121], ["Si", 0.3333, 0.1667, 0.2121], ["Si", 0.5, 0.5, 0.2121], ["Si", 0.6667, 0.8333, 0.2121], ["Si", 0.5, 1.0, 0.2121], ["Si", 0.6667, 0.3333, 0.2121], ["Si", 0.8333, 0.6667, 0.2121], ["Si", 0.8333, 0.1667, 0.2121], ["C", 0.1667, 0.6667, 0.2254], ["C", 0.3333, 0.0, 0.2254], ["C", 0.1667, 0.1667, 0.2254], ["C", 0.3333, 0.5, 0.2254], ["C", 0.5, 0.8333, 0.2254], ["C", 0.5, 0.3333, 0.2254], ["C", 0.6667, 0.6667, 0.2254], ["C", 0.8333, 0.0, 0.2254], ["C", 0.6667, 0.1667, 0.2254], ["C", 0.8333, 0.5, 0.2254], ["C", 0.0, 0.8333, 0.2254], ["C", 0.0, 0.3333, 0.2254], ["H", 0.1667, 0.6667, 0.2479], ["H", 0.3333, 0.0, 0.2479], ["H", 0.1667, 0.1667, 0.2479], ["H", 0.3333, 0.5, 0.2479], ["H", 0.5, 0.8333, 0.2479], ["H", 0.5, 0.3333, 0.2479], ["H", 0.6667, 0.6667, 0.2479], ["H", 0.8333, 0.0, 0.2479], ["H", 0.6667, 0.1667, 0.2479], ["H", 0.8333, 0.5, 0.2479], ["H", 0.0, 0.8333, 0.2479], ["H", 0.0, 0.3333, 0.2479], ["O", 0.7085, 0.2936, 0.8343], ["O", 0.458, 0.9657, 0.8178], ["Si", 0.8149, 0.4095, 0.8892], ["Si", 0.7355, 0.1196, 0.6892], ["O", 0.0214, 0.1094, 0.916], ["O", 0.183, 0.0601, 0.6569], ["O", 0.6364, 0.8981, 0.7628], ["O", 0.8195, 0.4098, 0.9243], ["O", 0.8172, 0.6535, 0.6099], ["Si", 0.3281, 0.2125, 0.8141], ["O", 0.2731, 0.3693, 0.7358], ["O", 0.0736, 0.4381, 0.7399], ["O", 0.4381, 0.2566, 0.8417], ["O", 0.987, 0.9057, 0.6948], ["O", 0.9398, 0.8119, 0.8599], ["Si", 0.7759, 0.0567, 0.7727], ["O", 0.9938, 0.5018, 0.9675], ["O", 0.0259, 0.0133, 0.6115], ["Si", 0.8673, 0.5431, 0.7879], ["O", 0.3029, 0.2865, 0.9193], ["Si", 0.3233, 0.8205, 0.9529], ["O", 0.5163, 0.6537, 0.6839], ["Si", 0.6083, 0.3512, 0.8497], ["O", 0.0535, 0.8824, 0.9143], ["O", 0.4694, 0.9651, 0.9649], ["O", 0.83, 0.1688, 0.6103], ["Si", 0.0827, 0.4884, 0.6329], ["O", 0.4569, 0.4594, 0.9664], ["O", 0.6426, 0.3279, 0.8825], ["O", 0.0231, 0.5513, 0.6085], ["O", 0.1754, 0.5811, 0.8846], ["O", 0.9818, 0.6249, 0.7623], ["O", 0.8167, 0.1813, 0.7492], ["Si", 0.7837, 0.2554, 0.6326], ["O", 0.9575, 0.6844, 0.6664], ["Si", 0.9821, 0.531, 0.735], ["O", 0.8825, 0.4014, 0.793], ["Si", 0.3571, 0.2941, 0.7205], ["Si", 0.2736, 0.7561, 0.8871], ["O", 0.3271, 0.177, 0.9668], ["Si", 0.7175, 0.7016, 0.9455], ["O", 0.4984, 0.9893, 0.6106], ["Si", 0.5833, 0.5468, 0.6852], ["O", 0.1624, 0.6147, 0.6573], ["O", 0.3976, 0.912, 0.7646], ["O", 0.8224, 0.4037, 0.7293], ["Be", 0.7197, 0.2401, 0.7326], ["O", 0.1731, 0.8775, 0.6124], ["Be", 0.9418, 0.2746, 0.7271], ["O", 0.4732, 0.8395, 0.6581], ["O", 0.8959, 0.5671, 0.8744], ["O", 0.3228, 0.6786, 0.9664], ["Be", 0.4442, 0.8907, 0.8429], ["O", 0.6918, 0.1491, 0.6576], ["O", 0.6316, 0.7635, 0.9655], ["Si", 0.059, 0.231, 0.8024], ["Be", 0.6991, 0.448, 0.9407], ["Si", 0.2282, 0.4655, 0.7553], ["O", 0.8043, 0.8443, 0.9259], ["Si", 0.4631, 0.8152, 0.7508], ["O", 0.4252, 0.3462, 0.7928], ["Si", 0.1076, 0.7003, 0.6783], ["O", 0.3523, 0.6378, 0.7593], ["O", 0.7401, 0.6448, 0.7015], ["O", 0.6273, 0.138, 0.7104], ["O", 0.0524, 0.3887, 0.9248], ["O", 0.6618, 0.3533, 0.9663], ["Si", 0.0848, 0.8997, 0.8805], ["Si", 0.1672, 0.1985, 0.8972], ["Si", 0.4284, 0.0287, 0.7897], ["O", 0.3192, 0.1632, 0.6112], ["O", 0.1891, 0.8342, 0.8735], ["Si", 0.8165, 0.2661, 0.8145], ["O", 0.2486, 0.1275, 0.7104], ["O", 0.451, 0.3941, 0.695], ["O", 0.5394, 0.5583, 0.6123], ["O", 0.1564, 0.4035, 0.6149], ["O", 0.7027, 0.3243, 0.6132], ["Si", 0.5378, 0.8139, 0.6874], ["O", 0.6279, 0.5021, 0.6557], ["O", 0.1705, 0.0778, 0.8763], ["O", 0.3532, 0.7038, 0.6107], ["O", 0.1714, 0.1971, 0.8195], ["O", 0.6993, 0.485, 0.7787], ["O", 0.9127, 0.6421, 0.8165], ["O", 0.0102, 0.9898, 0.9644], ["O", 0.659, 0.555, 0.9279], ["Si", 0.4937, 0.8463, 0.6246], ["O", 0.829, 0.6815, 0.9672], ["Si", 0.0787, 0.4107, 0.891], ["O", 0.9045, 0.2203, 0.6979], ["Si", 0.3183, 0.3133, 0.953], ["O", 0.4179, 0.812, 0.8687], ["O", 0.6387, 0.8461, 0.6115], ["Si", 0.162, 0.9936, 0.6881], ["O", 0.9632, 0.2652, 0.8251], ["O", 0.848, 0.2158, 0.9629], ["O", 0.9333, 0.3718, 0.6477], ["O", 0.1789, 0.319, 0.9666], ["O", 0.1636, 0.3788, 0.7847], ["Si", 0.6896, 0.6268, 0.6317], ["Si", 0.8565, 0.6433, 0.8486], ["O", 0.7235, 0.1062, 0.8006], ["Si", 0.5456, 0.3392, 0.7728], ["O", 0.6794, 0.5275, 0.8454], ["Si", 0.1744, 0.0243, 0.6242], ["O", 0.4838, 0.3097, 0.7415], ["O", 0.7771, 0.772, 0.6523], ["O", 0.9123, 0.34, 0.8794], ["O", 0.2156, 0.874, 0.6848], ["O", 0.1852, 0.8276, 0.9663], ["O", 0.314, 0.8069, 0.9195], ["O", 0.5563, 0.1934, 0.7797], ["O", 0.7, 0.9499, 0.6898], ["O", 0.4555, 0.8111, 0.7168], ["Si", 0.9253, 0.3694, 0.9456], ["O", 0.299, 0.0623, 0.7991], ["Si", 0.9728, 0.9561, 0.9313], ["Si", 0.866, 0.757, 0.6794], ["O", 0.1542, 0.3219, 0.8796], ["O", 0.9411, 0.0912, 0.7828], ["O", 0.0749, 0.6343, 0.7099]]}, "structure_after_r2scan": {"lattice_angstrom": [[9.228, 5.328, 0.0], [-9.228, 5.328, 0.0], [0.0, 0.0, 47.478]], "sites_fractional": [["Si", 0.0044, 0.5113, 0.5752], ["Si", 0.169, 0.8415, 0.5774], ["Si", 0.0033, 0.0052, 0.5772], ["Si", 0.1654, 0.3488, 0.5803], ["Si", 0.3375, 0.6755, 0.5761], ["Si", 0.3351, 0.1736, 0.5774], ["Si", 0.509, 0.5129, 0.5787], ["Si", 0.665, 0.8391, 0.5769], ["Si", 0.5001, 0.0021, 0.5762], ["Si", 0.6759, 0.3328, 0.5791], ["Si", 0.8334, 0.6677, 0.5756], ["Si", 0.8345, 0.1689, 0.5759], ["C", 0.1718, 0.6764, 0.5633], ["C", 0.3355, 0.0068, 0.5638], ["C", 0.1683, 0.1782, 0.5653], ["C", 0.337, 0.5055, 0.5657], ["C", 0.5017, 0.8384, 0.5622], ["C", 0.5071, 0.3405, 0.5671], ["C", 0.67, 0.6747, 0.5634], ["C", 0.8358, 0.0025, 0.5644], ["C", 0.6671, 0.1675, 0.5634], ["C", 0.8339, 0.5016, 0.5634], ["C", 0.0009, 0.8364, 0.5639], ["C", 0.0006, 0.3397, 0.5639], ["Si", 0.1679, 0.6692, 0.5239], ["Si", 0.3336, 0.0007, 0.5242], ["Si", 0.1668, 0.1696, 0.5249], ["Si", 0.3338, 0.5001, 0.5249], ["Si", 0.5002, 0.834, 0.5235], ["Si", 0.5017, 0.3345, 0.5253], ["Si", 0.6669, 0.6683, 0.524], ["Si", 0.8336, 0.9996, 0.5243], ["Si", 0.6663, 0.1668, 0.524], ["Si", 0.8328, 0.4993, 0.524], ["Si", 0.0001, 0.8336, 0.5242], ["Si", 0.0005, 0.3341, 0.5243], ["C", 0.1667, 0.5, 0.511], ["C", 0.3333, 0.8333, 0.511], ["C", 0.1667, 1.0, 0.511], ["C", 0.3333, 0.3333, 0.511], ["C", 0.5, 0.6667, 0.511], ["C", 0.5, 0.1667, 0.511], ["C", 0.6667, 0.5, 0.511], ["C", 0.8333, 0.8333, 0.511], ["C", 0.6667, 1.0, 0.511], ["C", 0.8333, 0.3333, 0.511], ["C", 0.0, 0.6667, 0.511], ["C", 0.0, 0.1667, 0.511], ["Si", 0.1667, 0.5, 0.4711], ["Si", 0.3333, 0.8333, 0.4711], ["Si", 0.1667, 1.0, 0.4711], ["Si", 0.3333, 0.3333, 0.4711], ["Si", 0.5, 0.6667, 0.4711], ["Si", 0.5, 0.1667, 0.4711], ["Si", 0.6667, 0.5, 0.4711], ["Si", 0.8333, 0.8333, 0.4711], ["Si", 0.6667, 1.0, 0.4711], ["Si", 0.8333, 0.3333, 0.4711], ["Si", 0.0, 0.6667, 0.4711], ["Si", 0.0, 0.1667, 0.4711], ["C", 0.1667, 0.6667, 0.4578], ["C", 0.3333, 0.0, 0.4578], ["C", 0.1667, 0.1667, 0.4578], ["C", 0.3333, 0.5, 0.4578], ["C", 0.5, 0.8333, 0.4578], ["C", 0.5, 0.3333, 0.4578], ["C", 0.6667, 0.6667, 0.4578], ["C", 0.8333, 0.0, 0.4578], ["C", 0.6667, 0.1667, 0.4578], ["C", 0.8333, 0.5, 0.4578], ["C", 0.0, 0.8333, 0.4578], ["C", 0.0, 0.3333, 0.4578], ["Si", 0.1667, 0.6667, 0.4181], ["Si", 0.3333, 0.0, 0.4181], ["Si", 0.1667, 0.1667, 0.4181], ["Si", 0.3333, 0.5, 0.4181], ["Si", 0.5, 0.8333, 0.4181], ["Si", 0.5, 0.3333, 0.4181], ["Si", 0.6667, 0.6667, 0.4181], ["Si", 0.8333, 0.0, 0.4181], ["Si", 0.6667, 0.1667, 0.4181], ["Si", 0.8333, 0.5, 0.4181], ["Si", 0.0, 0.8333, 0.4181], ["Si", 0.0, 0.3333, 0.4181], ["C", 1.0, 0.5, 0.405], ["C", 0.1667, 0.8333, 0.405], ["C", 0.0, 0.0, 0.405], ["C", 0.1667, 0.3333, 0.405], ["C", 0.3333, 0.6667, 0.405], ["C", 0.3333, 0.1667, 0.405], ["C", 0.5, 0.5, 0.405], ["C", 0.6667, 0.8333, 0.405], ["C", 0.5, 1.0, 0.405], ["C", 0.6667, 0.3333, 0.405], ["C", 0.8333, 0.6667, 0.405], ["C", 0.8333, 0.1667, 0.405], ["Si", 1.0, 0.5, 0.3651], ["Si", 0.1667, 0.8333, 0.3651], ["Si", 0.0, 0.0, 0.3651], ["Si", 0.1667, 0.3333, 0.3651], ["Si", 0.3333, 0.6667, 0.3651], ["Si", 0.3333, 0.1667, 0.3651], ["Si", 0.5, 0.5, 0.3651], ["Si", 0.6667, 0.8333, 0.3651], ["Si", 0.5, 1.0, 0.3651], ["Si", 0.6667, 0.3333, 0.3651], ["Si", 0.8333, 0.6667, 0.3651], ["Si", 0.8333, 0.1667, 0.3651], ["C", 0.1667, 0.6667, 0.3518], ["C", 0.3333, 0.0, 0.3518], ["C", 0.1667, 0.1667, 0.3518], ["C", 0.3333, 0.5, 0.3518], ["C", 0.5, 0.8333, 0.3518], ["C", 0.5, 0.3333, 0.3518], ["C", 0.6667, 0.6667, 0.3518], ["C", 0.8333, 0.0, 0.3518], ["C", 0.6667, 0.1667, 0.3518], ["C", 0.8333, 0.5, 0.3518], ["C", 0.0, 0.8333, 0.3518], ["C", 0.0, 0.3333, 0.3518], ["H", 0.1667, 0.6667, 0.3292], ["H", 0.3333, 0.0, 0.3292], ["H", 0.1667, 0.1667, 0.3292], ["H", 0.3333, 0.5, 0.3292], ["H", 0.5, 0.8333, 0.3292], ["H", 0.5, 0.3333, 0.3292], ["H", 0.6667, 0.6667, 0.3292], ["H", 0.8333, 0.0, 0.3292], ["H", 0.6667, 0.1667, 0.3292], ["H", 0.8333, 0.5, 0.3292], ["H", 0.0, 0.8333, 0.3292], ["H", 0.0, 0.3333, 0.3292], ["Si", 0.998, 0.4979, 0.0017], ["Si", 0.1653, 0.8285, 0.0006], ["Si", 0.9989, 0.9934, 0.9985], ["Si", 0.1648, 0.3264, 0.0008], ["Si", 0.3288, 0.6618, 0.0008], ["Si", 0.3304, 0.1608, 0.0014], ["Si", 0.4905, 0.4882, 0.0005], ["Si", 0.6569, 0.8156, 0.9985], ["Si", 0.4954, 0.9925, 0.9992], ["Si", 0.662, 0.3328, 0.9997], ["Si", 0.8306, 0.663, 0.0013], ["Si", 0.832, 0.169, 0.9977], ["C", 0.1638, 0.6628, 0.0143], ["C", 0.3318, 0.9957, 0.0134], ["C", 0.1617, 0.1591, 0.0138], ["C", 0.329, 0.4962, 0.0135], ["C", 0.4988, 0.8282, 0.0129], ["C", 0.4958, 0.3275, 0.0143], ["C", 0.6608, 0.6562, 0.0138], ["C", 0.8282, 0.9946, 0.0092], ["C", 0.6632, 0.1629, 0.0112], ["C", 0.8311, 0.497, 0.0137], ["C", 0.999, 0.8299, 0.0131], ["C", 0.9986, 0.3292, 0.013], ["Si", 0.166, 0.666, 0.0535], ["Si", 0.3333, 0.9995, 0.0531], ["Si", 0.1653, 0.1648, 0.0532], ["Si", 0.3327, 0.4997, 0.0532], ["Si", 0.5003, 0.8326, 0.0528], ["Si", 0.4997, 0.3326, 0.0534], ["Si", 0.665, 0.6642, 0.0532], ["Si", 0.8321, 0.9992, 0.0516], ["Si", 0.6658, 0.1656, 0.0522], ["Si", 0.8327, 0.4996, 0.0532], ["Si", 0.0005, 0.8331, 0.0529], ["Si", 0.9998, 0.3323, 0.0529], ["C", 0.1667, 0.5, 0.0662], ["C", 0.3333, 0.8333, 0.0662], ["C", 0.1667, 1.0, 0.0662], ["C", 0.3333, 0.3333, 0.0662], ["C", 0.5, 0.6667, 0.0662], ["C", 0.5, 0.1667, 0.0662], ["C", 0.6667, 0.5, 0.0662], ["C", 0.8333, 0.8333, 0.0662], ["C", 0.6667, 1.0, 0.0662], ["C", 0.8333, 0.3333, 0.0662], ["C", 0.0, 0.6667, 0.0662], ["C", 0.0, 0.1667, 0.0662], ["Si", 0.1667, 0.5, 0.1061], ["Si", 0.3333, 0.8333, 0.1061], ["Si", 0.1667, 1.0, 0.1061], ["Si", 0.3333, 0.3333, 0.1061], ["Si", 0.5, 0.6667, 0.1061], ["Si", 0.5, 0.1667, 0.1061], ["Si", 0.6667, 0.5, 0.1061], ["Si", 0.8333, 0.8333, 0.1061], ["Si", 0.6667, 1.0, 0.1061], ["Si", 0.8333, 0.3333, 0.1061], ["Si", 0.0, 0.6667, 0.1061], ["Si", 0.0, 0.1667, 0.1061], ["C", 0.1667, 0.6667, 0.1193], ["C", 0.3333, 0.0, 0.1193], ["C", 0.1667, 0.1667, 0.1193], ["C", 0.3333, 0.5, 0.1193], ["C", 0.5, 0.8333, 0.1193], ["C", 0.5, 0.3333, 0.1193], ["C", 0.6667, 0.6667, 0.1193], ["C", 0.8333, 0.0, 0.1193], ["C", 0.6667, 0.1667, 0.1193], ["C", 0.8333, 0.5, 0.1193], ["C", 0.0, 0.8333, 0.1193], ["C", 0.0, 0.3333, 0.1193], ["Si", 0.1667, 0.6667, 0.1591], ["Si", 0.3333, 0.0, 0.1591], ["Si", 0.1667, 0.1667, 0.1591], ["Si", 0.3333, 0.5, 0.1591], ["Si", 0.5, 0.8333, 0.1591], ["Si", 0.5, 0.3333, 0.1591], ["Si", 0.6667, 0.6667, 0.1591], ["Si", 0.8333, 0.0, 0.1591], ["Si", 0.6667, 0.1667, 0.1591], ["Si", 0.8333, 0.5, 0.1591], ["Si", 0.0, 0.8333, 0.1591], ["Si", 0.0, 0.3333, 0.1591], ["C", 1.0, 0.5, 0.1722], ["C", 0.1667, 0.8333, 0.1722], ["C", 0.0, 0.0, 0.1722], ["C", 0.1667, 0.3333, 0.1722], ["C", 0.3333, 0.6667, 0.1722], ["C", 0.3333, 0.1667, 0.1722], ["C", 0.5, 0.5, 0.1722], ["C", 0.6667, 0.8333, 0.1722], ["C", 0.5, 1.0, 0.1722], ["C", 0.6667, 0.3333, 0.1722], ["C", 0.8333, 0.6667, 0.1722], ["C", 0.8333, 0.1667, 0.1722], ["Si", 1.0, 0.5, 0.2121], ["Si", 0.1667, 0.8333, 0.2121], ["Si", 0.0, 0.0, 0.2121], ["Si", 0.1667, 0.3333, 0.2121], ["Si", 0.3333, 0.6667, 0.2121], ["Si", 0.3333, 0.1667, 0.2121], ["Si", 0.5, 0.5, 0.2121], ["Si", 0.6667, 0.8333, 0.2121], ["Si", 0.5, 1.0, 0.2121], ["Si", 0.6667, 0.3333, 0.2121], ["Si", 0.8333, 0.6667, 0.2121], ["Si", 0.8333, 0.1667, 0.2121], ["C", 0.1667, 0.6667, 0.2254], ["C", 0.3333, 0.0, 0.2254], ["C", 0.1667, 0.1667, 0.2254], ["C", 0.3333, 0.5, 0.2254], ["C", 0.5, 0.8333, 0.2254], ["C", 0.5, 0.3333, 0.2254], ["C", 0.6667, 0.6667, 0.2254], ["C", 0.8333, 0.0, 0.2254], ["C", 0.6667, 0.1667, 0.2254], ["C", 0.8333, 0.5, 0.2254], ["C", 0.0, 0.8333, 0.2254], ["C", 0.0, 0.3333, 0.2254], ["H", 0.1667, 0.6667, 0.2479], ["H", 0.3333, 0.0, 0.2479], ["H", 0.1667, 0.1667, 0.2479], ["H", 0.3333, 0.5, 0.2479], ["H", 0.5, 0.8333, 0.2479], ["H", 0.5, 0.3333, 0.2479], ["H", 0.6667, 0.6667, 0.2479], ["H", 0.8333, 0.0, 0.2479], ["H", 0.6667, 0.1667, 0.2479], ["H", 0.8333, 0.5, 0.2479], ["H", 0.0, 0.8333, 0.2479], ["H", 0.0, 0.3333, 0.2479], ["O", 0.7102, 0.2623, 0.8336], ["O", 0.4692, 0.9375, 0.8173], ["Si", 0.8175, 0.3928, 0.8895], ["Si", 0.7374, 0.0957, 0.688], ["O", 0.0199, 0.097, 0.9153], ["O", 0.1762, 0.0348, 0.6574], ["O", 0.6422, 0.867, 0.7624], ["O", 0.8201, 0.3976, 0.9243], ["O", 0.8175, 0.6444, 0.6096], ["Si", 0.3337, 0.1812, 0.8134], ["O", 0.2748, 0.336, 0.7363], ["O", 0.0792, 0.4086, 0.7392], ["O", 0.4438, 0.2292, 0.8409], ["O", 0.9862, 0.8811, 0.6959], ["O", 0.9399, 0.7925, 0.8588], ["Si", 0.7826, 0.026, 0.7722], ["O", 0.995, 0.4957, 0.9672], ["O", 0.0248, 0.0074, 0.6115], ["Si", 0.8745, 0.5141, 0.7883], ["O", 0.3018, 0.2753, 0.9193], ["Si", 0.3232, 0.8179, 0.953], ["O", 0.5138, 0.6305, 0.6813], ["Si", 0.6141, 0.3256, 0.8488], ["O", 0.0474, 0.8674, 0.9139], ["O", 0.469, 0.963, 0.9648], ["O", 0.8291, 0.1609, 0.6099], ["Si", 0.0804, 0.4723, 0.6326], ["O", 0.457, 0.4554, 0.966], ["O", 0.6468, 0.3065, 0.8817], ["O", 0.023, 0.5394, 0.6088], ["O", 0.1756, 0.5695, 0.8853], ["O", 0.9894, 0.5954, 0.7628], ["O", 0.8267, 0.1486, 0.7481], ["Si", 0.7809, 0.2434, 0.6324], ["O", 0.954, 0.6593, 0.6675], ["Si", 0.9855, 0.5003, 0.7353], ["O", 0.8919, 0.3739, 0.7938], ["Si", 0.3634, 0.2688, 0.7201], ["Si", 0.2739, 0.7447, 0.8876], ["O", 0.3273, 0.1722, 0.9669], ["Si", 0.7153, 0.6939, 0.9454], ["O", 0.4973, 0.982, 0.6108], ["Si", 0.581, 0.5239, 0.6841], ["O", 0.1631, 0.5952, 0.6574], ["O", 0.4014, 0.8782, 0.7646], ["O", 0.8245, 0.3735, 0.7308], ["Be", 0.7276, 0.2093, 0.7327], ["O", 0.1704, 0.869, 0.612], ["Be", 0.9503, 0.2427, 0.7259], ["O", 0.471, 0.8238, 0.658], ["O", 0.8974, 0.551, 0.875], ["O", 0.3229, 0.6763, 0.9664], ["Be", 0.4536, 0.8689, 0.8435], ["O", 0.6925, 0.1319, 0.6572], ["O", 0.6318, 0.7591, 0.9653], ["Si", 0.0623, 0.1984, 0.8024], ["Be", 0.7003, 0.4414, 0.9406], ["Si", 0.2316, 0.4347, 0.7554], ["O", 0.8014, 0.8354, 0.9254], ["Si", 0.4687, 0.7842, 0.7506], ["O", 0.4287, 0.3118, 0.7914], ["Si", 0.105, 0.6752, 0.6789], ["O", 0.3584, 0.6062, 0.7589], ["O", 0.7345, 0.6213, 0.7014], ["O", 0.632, 0.1103, 0.7105], ["O", 0.0517, 0.3755, 0.9249], ["O", 0.6626, 0.349, 0.9662], ["Si", 0.0824, 0.8842, 0.8803], ["Si", 0.1674, 0.1858, 0.8971], ["Si", 0.4349, 0.9976, 0.7894], ["O", 0.3148, 0.1553, 0.6116], ["O", 0.1883, 0.8204, 0.8735], ["Si", 0.8216, 0.236, 0.8145], ["O", 0.2533, 0.102, 0.7104], ["O", 0.449, 0.3717, 0.6943], ["O", 0.5403, 0.5504, 0.6126], ["O", 0.1549, 0.3904, 0.6146], ["O", 0.7015, 0.3151, 0.6133], ["Si", 0.5376, 0.7912, 0.6862], ["O", 0.6304, 0.483, 0.6547], ["O", 0.169, 0.063, 0.8763], ["O", 0.3515, 0.6976, 0.6105], ["O", 0.1768, 0.1652, 0.8186], ["O", 0.7056, 0.453, 0.7792], ["O", 0.9203, 0.6161, 0.8166], ["O", 0.0074, 0.9827, 0.9641], ["O", 0.6605, 0.5478, 0.9274], ["Si", 0.4925, 0.838, 0.6245], ["O", 0.8276, 0.6759, 0.967], ["Si", 0.0813, 0.3985, 0.8914], ["O", 0.9074, 0.1956, 0.6965], ["Si", 0.3186, 0.3076, 0.953], ["O", 0.4189, 0.7953, 0.8699], ["O", 0.6377, 0.8389, 0.6115], ["Si", 0.1607, 0.9685, 0.6884], ["O", 0.9656, 0.2303, 0.8252], ["O", 0.8475, 0.2083, 0.9631], ["O", 0.9302, 0.3591, 0.6478], ["O", 0.1801, 0.3149, 0.9664], ["O", 0.1645, 0.3474, 0.7846], ["Si", 0.69, 0.6123, 0.6315], ["Si", 0.8603, 0.6222, 0.8481], ["O", 0.7294, 0.0796, 0.7993], ["Si", 0.5525, 0.3091, 0.7718], ["O", 0.6843, 0.5016, 0.8439], ["Si", 0.171, 0.0139, 0.6242], ["O", 0.4953, 0.29, 0.7401], ["O", 0.7787, 0.754, 0.653], ["O", 0.9154, 0.3247, 0.8791], ["O", 0.2129, 0.8483, 0.6856], ["O", 0.185, 0.8253, 0.9662], ["O", 0.3132, 0.8022, 0.9196], ["O", 0.5593, 0.1607, 0.7779], ["O", 0.7012, 0.9255, 0.688], ["O", 0.4604, 0.7829, 0.7166], ["Si", 0.9269, 0.3609, 0.9459], ["O", 0.3055, 0.0301, 0.799], ["Si", 0.9701, 0.9448, 0.9311], ["Si", 0.864, 0.7342, 0.68], ["O", 0.1573, 0.311, 0.8795], ["O", 0.9455, 0.0577, 0.7829], ["O", 0.0739, 0.6036, 0.7099]]}, "definitions": "The barrier for holes is the channel's valence edge less the insulator's, and that for electrons is the insulator's conduction edge less the channel's. By our own rule, the glass's valence edge passes over one filled level for every 20 anions, which in oxides usually puts it 0.2 to 0.7 eV under the highest, and with nitrogen can put it further. Its conduction edge passes over up to as many empty levels that are spread over fewer than ten atoms.", "run_times": ["r²SCAN and HSE06 on the channel's crystal (8 atoms): 8 s on 16 vCPUs (Intel Xeon).", "melt, quench and vibrations of the glass with PET-MAD, 6 runs (116 atoms): 2,391 to 2,605 s each on 4 vCPUs (AMD EPYC).", "r²SCAN relaxation of the glass in the DFT code, 6 runs (116 atoms): 122 to 390 s each on 16 vCPUs (AMD EPYC, Intel Xeon).", "levels of the glass in the DFT code, once with HSE06 and twice with dielectric-dependent PBE0, 6 runs (116 atoms): 245 to 318 s each on 16 vCPUs (AMD EPYC, Intel Xeon).", "melt and quench of the insulator on the channel with PET-MAD, 10 runs (290 atoms): 1,322 to 1,901 s each on 16 vCPUs (AMD EPYC).", "r²SCAN relaxation of the stack in the DFT code, 10 runs (386 atoms): 154 to 470 s each on 16 vCPUs (Intel Xeon)."]}